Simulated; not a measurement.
{"material": "amorphous Hf₈₆Zr₁₄ oxynitride with 6% N", "family": "amorphous high-κ oxides", "design": {"base": "Hf", "second": "Zr", "second_percent": 14, "third": null, "third_percent": 0, "fourth": null, "fourth_percent": 0, "nitrogen": 6}, "nominal_atomic_percent": {"Hf": 29.23, "N": 3.96, "O": 62.05, "Zr": 4.76}, "method": "One cell of this glass, which learned potentials quenched from the melt and DFT then relaxed. One cell's values scatter about the glass's. Springs kept the hot anions from pairing. So fast a quench leaves more disorder than a real glass has, and the composition may really crystallise or unmix. VASP then calculated the cells in r²SCAN+rVV10 at one k-point, without spin. A cell counts as relaxed if no force is over 0.15 eV/Å. A learned potential proposes how the ions follow a strain or a field, and directions in which it slides are pinned. That can leave one cell's modulus a fifth too high. The moduli are Voigt's averages, an upper bound. Neighbours are counted within 1.32 times the cation's usual distance to its three nearest anions, and their means are over the cations. The mean bond length averages each kind of bond's median. The formation energy is from the elements' crystals and molecules, whose runs had their own cutoff and k-meshes, with no correction. The electrons' responses are plain r²SCAN's. The spectrum is of independent electrons on a finer mesh, with the empty bands raised by HSE06's shift. Tauc's line is fitted where α is 30,000 to 200,000 per cm, and no gap is given where it ends well below the cells' lowest transitions. The index is at 633 nm, from ε∞ in a finite field, with that spectrum's dispersion.", "check_against_measurements": {"summary": "Against measurements on dense films and bulk glasses of oxides and oxynitrides, this method's mean error, and its root-mean-square error in a change, were: density 1% low and 5% (45 cases); Young's modulus 18% low and 21% (29 cases); index 1% high and 3% (34 cases); dielectric constant κ 3% low and 37% (76 cases); Tauc gap 13% low and 23% (31 cases, and 1 with no value). Over amorphous materials of all sorts, they were 1% high and 2% for 50 bond lengths, and 1% high and 13% for 53 coordination numbers. No formation energy or thermal conductivity was compared.", "properties": {"density": {"bar": "met", "least_change_taken_as_resolved": "12%"}, "Young's modulus": {"bar": "missed, with an error in a change of 21% (23% among films), against a bar of 11% and 64% for predicting no change", "least_change_taken_as_resolved": "26%"}, "refractive index": {"bar": "missed, with an error in a change of 4.1% among films, against a bar of 3.5% and 19% for predicting no change", "least_change_taken_as_resolved": "7%"}, "dielectric constant κ": {"bar": "missed, with an error in a change of 37% (45% among films), against a bar of 15% and 90% for predicting no change", "least_change_taken_as_resolved": "57%"}, "Tauc gap": {"bar": "missed, with an error in a change of 23%, against a bar of 9% and 39% for predicting no change", "least_change_taken_as_resolved": "26%"}, "mean bond length": {"bar": "missed, with an error in a change of 2.7% among films, against a bar of 2% and 22% for predicting no change", "least_change_taken_as_resolved": "4%"}, "mean coordination number": {"bar": "missed, with an error in a change of 13% (15% among films), against a bar of 10% and 69% for predicting no change", "least_change_taken_as_resolved": "17%"}}}, "atoms_in_the_cell": {"Hf": 29, "N": 4, "O": 62, "Zr": 5}, "density_g_per_cm3": 8.921, "youngs_modulus_gpa": 163.907, "mean_coordination": 6.324, "mean_bond_length_angstrom": 2.11, "formation_energy_ev_per_atom": -3.605, "static_dielectric_constant": 20.177, "refractive_index": 2.149, "tauc_gap_ev": 4.602, "bulk_modulus_gpa": 134.667, "shear_modulus_gpa": 63.18, "electronic_dielectric_constant": 4.461, "hse06_gap_between_levels_at_gamma_ev": 4.394, "failures": [], "structure_from_the_learned_potential": {"cubic_cell_side_angstrom": 10.777, "positions_angstrom": {"Hf": [[10.13, 4.253, 9.766], [1.625, 2.422, 3.536], [6.017, 2.698, 2.129], [4.865, 3.582, 8.179], [10.52, 6.17, 4.917], [2.035, 5.22, 7.983], [8.204, 6.869, 7.834], [1.638, 1.777, 8.9], [10.768, 1.424, 1.083], [10.343, 9.908, 8.99], [3.92, 0.062, 7.535], [8.886, 9.051, 5.56], [6.664, 5.395, 10.347], [0.947, 0.132, 6.073], [7.198, 9.508, 8.945], [2.678, 7.657, 6.007], [2.422, 6.248, 2.915], [0.481, 6.918, 0.422], [5.305, 7.281, 4.53], [8.077, 7.349, 2.589], [2.734, 3.697, 0.768], [9.265, 1.242, 4.063], [6.627, 1.277, 6.324], [9.067, 4.05, 2.128], [7.808, 1.955, 9.64], [7.35, 10.643, 1.345], [0.303, 8.944, 2.997], [4.616, 7.506, 8.596], [5.132, 8.319, 1.185]], "N": [[10.435, 10.336, 4.473], [2.669, 4.132, 3.268], [10.483, 2.634, 2.768], [10.767, 1.023, 7.805]], "O": [[4.994, 0.318, 5.71], [7.228, 7.707, 4.481], [1.446, 7.842, 4.347], [0.68, 3.695, 8.028], [4.864, 5.502, 9.182], [0.626, 5.838, 9.414], [3.525, 4.347, 6.794], [7.494, 0.626, 8.033], [2.446, 0.69, 4.276], [3.012, 0.226, 9.427], [9.682, 4.509, 5.661], [8.335, 2.385, 5.777], [8.941, 3.174, 8.478], [3.075, 3.464, 9.304], [0.912, 10.422, 1.753], [2.469, 1.443, 7.063], [0.88, 3.004, 10.537], [4.415, 7.046, 2.56], [7.22, 5.524, 6.748], [2.466, 9.593, 6.635], [3.459, 6.163, 4.73], [2.087, 1.923, 1.624], [9.978, 5.278, 0.775], [6.018, 0.654, 2.665], [6.584, 7.347, 9.148], [4.15, 8.932, 4.432], [4.648, 3.649, 1.008], [3.873, 9.895, 1.745], [6.506, 3.529, 9.36], [2.119, 5.589, 0.896], [0.717, 0.411, 10.201], [7.261, 4.211, 1.171], [9.103, 0.449, 2.144], [5.886, 3.239, 6.151], [7.815, 0.032, 5.088], [3.831, 8.202, 10.413], [6.667, 1.595, 0.484], [6.841, 8.97, 2.363], [0.864, 8.634, 10.025], [1.289, 5.997, 6.273], [5.846, 5.157, 4.245], [9.605, 7.888, 3.989], [4.711, 7.406, 6.512], [9.772, 7.998, 1.527], [10.424, 9.485, 6.98], [9.521, 7.17, 6.393], [8.978, 8.439, 9.142], [0.293, 2.007, 5.207], [7.745, 2.862, 3.342], [5.189, 9.459, 8.278], [2.687, 7.123, 8.04], [8.527, 5.489, 3.491], [6.299, 9.591, 10.738], [9.224, 2.679, 0.246], [7.522, 8.709, 7.052], [4.693, 2.435, 3.729], [5.154, 1.607, 8.003], [0.452, 5.787, 3.102], [8.651, 0.015, 10.159], [8.462, 5.552, 9.426], [6.726, 6.799, 1.068], [1.716, 7.969, 1.694]], "Zr": [[2.318, 9.785, 0.29], [4.218, 4.121, 4.803], [10.082, 2.768, 6.85], [4.286, 0.043, 3.736], [7.573, 4.377, 5.214]]}}, "structure_relaxed_by_dft": {"cubic_cell_side_angstrom": 10.753, "positions_angstrom": {"Hf": [[10.102, 4.246, 9.747], [1.655, 2.396, 3.523], [5.991, 2.7, 2.121], [4.859, 3.58, 8.145], [10.494, 6.165, 4.882], [2.024, 5.213, 7.969], [8.188, 6.846, 7.82], [1.646, 1.793, 8.881], [10.74, 1.416, 1.077], [10.327, 9.886, 8.97], [3.914, 0.065, 7.532], [8.859, 9.029, 5.549], [6.632, 5.375, 10.325], [0.962, 0.12, 6.052], [7.18, 9.482, 8.929], [2.675, 7.638, 5.991], [2.431, 6.269, 2.89], [0.479, 6.903, 0.427], [5.297, 7.245, 4.533], [8.068, 7.329, 2.572], [2.716, 3.702, 0.798], [9.249, 1.248, 4.059], [6.608, 1.266, 6.306], [9.051, 4.026, 2.116], [7.776, 1.949, 9.617], [7.336, 10.622, 1.35], [0.301, 8.931, 2.992], [4.602, 7.482, 8.58], [5.13, 8.301, 1.181]], "N": [[10.391, 10.314, 4.47], [2.652, 4.144, 3.2], [10.48, 2.63, 2.768], [0.01, 1.009, 7.782]], "O": [[4.984, 0.298, 5.703], [7.216, 7.672, 4.468], [1.437, 7.838, 4.349], [0.673, 3.689, 8.019], [4.845, 5.48, 9.156], [0.606, 5.84, 9.387], [3.511, 4.35, 6.768], [7.483, 0.611, 8.015], [2.419, 0.632, 4.287], [3.025, 0.246, 9.415], [9.672, 4.486, 5.629], [8.31, 2.378, 5.771], [8.928, 3.147, 8.466], [3.068, 3.461, 9.264], [0.906, 10.407, 1.755], [2.482, 1.457, 7.04], [0.881, 3.014, 10.534], [4.418, 7.036, 2.566], [7.187, 5.49, 6.747], [2.472, 9.566, 6.645], [3.441, 6.137, 4.713], [2.097, 1.898, 1.623], [9.941, 5.281, 0.777], [6.013, 0.661, 2.679], [6.569, 7.318, 9.136], [4.117, 8.884, 4.446], [4.642, 3.645, 0.971], [3.876, 9.874, 1.757], [6.497, 3.521, 9.331], [2.14, 5.613, 0.869], [0.727, 0.422, 10.179], [7.234, 4.207, 1.179], [9.088, 0.459, 2.139], [5.86, 3.223, 6.111], [7.793, 0.031, 5.077], [3.827, 8.184, 10.398], [6.654, 1.604, 0.502], [6.835, 8.955, 2.37], [0.867, 8.622, 10.01], [1.283, 5.968, 6.246], [5.829, 5.13, 4.208], [9.576, 7.886, 3.976], [4.711, 7.355, 6.505], [9.747, 8.005, 1.517], [10.395, 9.447, 6.964], [9.494, 7.131, 6.365], [8.956, 8.414, 9.12], [0.302, 1.997, 5.19], [7.727, 2.852, 3.337], [5.179, 9.428, 8.258], [2.675, 7.11, 8.022], [8.523, 5.477, 3.486], [6.281, 9.578, 10.72], [9.194, 2.686, 0.255], [7.496, 8.67, 7.043], [4.606, 2.406, 3.703], [5.166, 1.603, 7.987], [0.442, 5.853, 3.04], [8.638, 0.018, 10.148], [8.436, 5.524, 9.409], [6.702, 6.785, 1.07], [1.721, 7.98, 1.69]], "Zr": [[2.315, 9.774, 0.302], [4.193, 4.118, 4.788], [10.064, 2.758, 6.831], [4.275, 0.026, 3.734], [7.562, 4.363, 5.195]]}}, "run_times": ["melt and quench on the learned potential PET-MAD-S 1.6 (with VASP's single points, to correct its pressure), 6 runs (100 atoms): 3,755 to 12,207 s each on 4 vCPUs (AMD EPYC, Intel Xeon).", "r²SCAN+rVV10 relaxation in VASP, 6 runs (100 atoms): 249 to 610 s each on 16 vCPUs (AMD EPYC, Intel Xeon).", "r²SCAN response to a field in VASP, 4 runs (100 atoms): 1,389 to 2,123 s each on 16 vCPUs (AMD EPYC, Intel Xeon).", "r²SCAN+rVV10 force constants in VASP, 4 runs (100 atoms): 535 to 750 s each on 16 vCPUs (AMD EPYC).", "r²SCAN+rVV10 elastic constants in VASP, with no result: 1,641 s on 16 vCPUs (AMD EPYC).", "HSE06 levels in VASP, 4 runs (100 atoms): 169 to 288 s each on 16 vCPUs (AMD EPYC, Intel Xeon).", "r²SCAN optical spectrum in VASP, 4 runs (100 atoms): 582 to 983 s each on 16 vCPUs (AMD EPYC).", "r²SCAN+rVV10 elastic constants in VASP, 5 runs (100 atoms): 853 to 1,271 s each on 16 vCPUs (AMD EPYC, Intel Xeon)."]}